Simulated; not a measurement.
{"formula": "V2GaN", "space_group": "R-3m", "property": "Bader charges", "method": {"name": "r²SCAN, with Bader's analysis of the density", "program": "our DFT code", "known_error": "In our tests on over 100 crystals, our DFT code's and VASP's mean charges of an element differed by 0.01 e in the median, and by about 0.3 e at most, in perchlorates, where our DFT code's match a calculation with all the electrons."}, "notes": ["A Bader charge is not an oxidation state: in a salt it's usually smaller, and in an alloy it also counts how the atoms share the space.", "Our own script averages the atoms' charges, and gives any maximum of the density on a bond between two like atoms of a non-metal or metalloid to those atoms.", "Electrons between the atoms, as in an electride, count as an atom's unless the density has a maximum there.", "The remaining notes are on the crystal's structure and ground state.", "r²SCAN can give a metal moments that are too large, or that the real one lacks, and can choose the wrong order."], "caution": "The crystal's structure or ground state is in some doubt; see the notes after the results.", "values": {"mean_charges_e": {"V": 1.21, "Ga": -0.66, "N": -1.75}, "mean_basin_volumes_Å3": {"V": 9.8, "Ga": 18.4, "N": 9.8}}, "structure": {"cell": {"a": 2.927, "c": 19.321}, "sites": [["V", "6c", 0, 0, 0.2225], ["Ga", "3a", 0, 0, 0], ["N", "3b", 0, 0, 0.5]], "relaxed_in": "r²SCAN", "starting_structure": "a calculated one from the Alexandria database"}, "ground_state": {"method": "r²SCAN", "program": "our DFT code", "energy_above_hull_meV_per_atom": 46, "magnetic_order": "antiferromagnetic"}, "notes_on_the_results": {"notes": ["The remaining notes are on the crystal's structure and ground state.", "Another structure of this formula, one from the Materials Project in space group P6_3/mmc, lies 39 meV per atom below the crystal."]}, "run_times": {"this_property": ["Our DFT code, r²SCAN single point with Bader charges (8 atoms, 1,323 k-points, spin-polarised): 12 s on 16 vCPUs (Intel Xeon)."]}}